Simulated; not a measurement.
{"formula": "Nb4SnC2As", "space_group": "P-6m2", "property": "electric field gradients and quadrupole couplings", "method": {"name": "r²SCAN", "program": "dft", "known_error": "In our tests on 74 crystals, 83 quadrupole couplings of various elements lay typically 10% from the measured ones, and within 25% four times in five, though small ones can be far off."}, "notes": ["The gradients are for atoms at rest. Vzz is the tensor's principal value of largest size. A coupling is the size of eQVzz/h, for the isotope's tabulated quadrupole moment Q (Stone, IAEA, INDC(NDS)-0833, 2021). A site's number counts its element's sites in the structure's order.", "Spin–orbit coupling is left out, which can move the gradients at and beside Sn. In our tests it moved some heavy elements' by next to nothing, and Bi's in Bi₂Se₃ by over half.", "At Nb1, Nb2, Sn and C, a coarser mesh of k-points may change the gradient by up to a quarter, or by 0.04 × 10²¹ V/m² where it is small.", "The remaining notes are on the crystal's structure and ground state.", "r²SCAN puts grey tin, the reference for Sn, about 0.1 eV per atom too far below white tin, the metal (against the real difference in Mehl et al., arXiv:2010.07168). So a metal's formation energy can be about 0.1 eV too high for each Sn atom, as our fit to measured intermetallics also finds, with a wide scatter. That changes its energy above the hull only where elemental Sn is a competing phase."], "structure": {"cell": {"a": 3.305, "c": 12.823}, "sites": [["Nb", "2g", 0, 0, 0.3557], ["Nb", "2h", "1/3", "2/3", 0.1793], ["Sn", "1a", 0, 0, 0], ["C", "2i", "2/3", "1/3", 0.2647], ["As", "1d", "1/3", "2/3", 0.5]], "relaxed_in": "r²SCAN", "starting_structure": "a calculated one from the Open Quantum Materials Database"}, "values": {"sites": {"Nb1": {"Vzz_1e21_V_per_m2": -0.06, "asymmetry": 0.0, "isotope": "93Nb", "quadrupole_coupling_size_MHz": 0.466, "highest_NQR_line_MHz": 0.078}, "Nb2": {"Vzz_1e21_V_per_m2": 2.46, "asymmetry": 0.0, "isotope": "93Nb", "quadrupole_coupling_size_MHz": 19.1, "highest_NQR_line_MHz": 3.18}, "Sn": {"Vzz_1e21_V_per_m2": -26.4, "asymmetry": 0.0}, "C": {"Vzz_1e21_V_per_m2": 0.2, "asymmetry": 0.0}, "As": {"Vzz_1e21_V_per_m2": -4.17, "asymmetry": 0.0, "Vzz_axis": "along c", "isotope": "75As", "quadrupole_coupling_size_MHz": 31.3, "highest_NQR_line_MHz": 15.7}}}, "ground_state": {"method": "r²SCAN", "program": "dft", "energy_above_hull_meV_per_atom": 5, "magnetic_order": "none"}, "notes_on_the_results": {"notes": ["By Löwdin's projections, As's p orbital along the axis of Vzz holds 1.28 electrons, and the two across it 1.20 each on average. These counts move charge from anions to cations, so they compare only between sites with like neighbours, and to about 0.03 electron. In our tests an imbalance of under 0.2 electron followed the gradient poorly."]}, "run_times": {"this_property": ["r²SCAN single point with electric field gradients (8 atoms, 4,375 k-points): 16 s on 16 vCPUs (AMD EPYC).", "r²SCAN single point with electric field gradients (8 atoms, 1,805 k-points): 27 s on 4 vCPUs (AMD EPYC).", "r²SCAN single point (8 atoms, 900 k-points): 27 s on 4 vCPUs (AMD EPYC).", "Together these used 7.9 vCPU-minutes."]}}